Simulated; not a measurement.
{"formula": "C7H14N2O4", "space_group": "P-1", "property": "point defect", "of": {"defect": "F on O's site", "site": ["O", "2i", 0.3681, 0.5323, 0.3082]}, "method": {"name": "HSE06 supercell at one k-point, with the atoms held where r²SCAN+rVV10 left them after a search in PBEsol, and corrected for its size", "program": "VASP 6.6.1, with our DFT code for the band gap and the permittivities, and pydefect 0.10.1 for the correction"}, "notes": ["Charges from +1 to −1 were calculated, in a supercell of 108 atoms whose images lie 9.1 Å apart. There, at one mean-value k-point, away from Γ, VASP relaxed 13 defect structures with PBEsol, and then, with r²SCAN+rVV10, the best at each charge that the defect held. A relaxation stops, often at its first step in the second functional, once it is predicted to gain under 4 meV more in the first or 8 meV in the second, and that gain is counted. One that runs out of steps may have up to 50 meV left. The size correction (after Kumagai and Oba) uses a static permittivity of 3.4 to 4.1 by axis. Of three sites it is on the one that is lowest at a charge of +1, by 0.34 and 1.50 eV in PBEsol. Its other charges were started only there, and on another site its levels may differ. Of the four sites that O has, only three were calculated.", "Only the nearest neighbours are listed, so longer bonds may be left out.", "The remaining notes are on the crystal's structure and ground state.", "In a crystal of molecules, the gap in r²SCAN+rVV10 was typically 35 to 45% narrower than by G₀W₀ in our tests."], "caution": "Some of these results are doubtful; see the notes after them.", "values": {"host_band_gap_eV": 5.99, "stable_charges": [1, -1], "transition_levels": [{"charges": "+1/-1", "above_valence_band_eV": 4.13, "below_conduction_band_eV": 1.85}]}, "structure": {"cell": {"a": 7.296, "b": 8.163, "c": 8.73, "alpha": 114.78, "beta": 105.09, "gamma": 94.34}, "sites": [["C", "2i", 0.0194, 0.2191, 0.3693], ["C", "2i", 0.0244, 0.7358, 0.3763], ["C", "2i", 0.168, 0.3558, 0.5041], ["C", "2i", 0.2569, 0.5164, 0.8401], ["C", "2i", 0.2785, 0.9764, 0.6462], ["C", "2i", 0.3651, 0.9516, 0.1885], ["C", "2i", 0.445, 0.9065, 0.7283], ["H", "2i", 0.0123, 0.8444, 0.7731], ["H", "2i", -0.0129, 0.1834, 0.9736], ["H", "2i", 0.0869, 0.7498, 0.2817], ["H", "2i", 0.1889, 0.1438, 0.0283], ["H", "2i", 0.2081, 0.6462, 0.8744], ["H", "2i", 0.2419, 0.4636, 0.9327], ["H", "2i", 0.2506, 0.0957, 0.7493], ["H", "2i", 0.2914, 0.4354, 0.5019], ["H", "2i", 0.2686, 0.4353, 0.2022], ["H", "2i", 0.3122, 0.014, 0.5493], ["H", "2i", 0.3724, 0.6403, 0.2871], ["H", "2i", 0.4067, 0.5362, 0.8415], ["H", "2i", 0.4152, 0.8735, 0.8296], ["H", "2i", 0.4642, 0.78, 0.6253], ["O", "2i", 0.1249, 0.2353, 0.0017], ["O", "2i", 0.2347, 0.958, 0.0638], ["O", "2i", 0.3452, 0.8377, 0.2471], ["O", "2i", 0.3681, 0.5323, 0.3082], ["N", "2i", 0.0981, 0.8359, 0.5528], ["N", "2i", 0.1375, 0.3806, 0.6609]], "relaxed_in": "r²SCAN+rVV10", "starting_structure": "a measured one from the Crystallography Open Database"}, "ground_state": {"method": "r²SCAN+rVV10", "program": "our DFT code", "energy_above_hull_meV_per_atom": 138, "magnetic_order": "none"}, "notes_on_the_results": {"notes": ["VASP then ran HSE06 on three of the defect's structures and on the perfect cell, with the atoms held. Those are the states that were stable in r²SCAN or might become so, and the hybrid hasn't tested any other charge. The valence-band top is the perfect cell's highest level, moved by r²SCAN's step from its k-point to the true top, and the gap of 6.0 eV is HSE06's by our DFT code.", "As the Fermi level rises through the gap, the defect's charge goes from +1 to −1. (+1/−1) lies 4.13 eV above the valence-band top and 1.85 eV below the conduction-band bottom. It takes more than one electron at once (negative U), and there the charge 0 lies 0.60 eV higher.", "Counting from the valence-band top, the study from r²SCAN+rVV10's energies, in the same gap, has (+1/0) at 3.60 eV; (0/−1) unsettled at 4.56 eV. That study's energy at a charge of 0 isn't plain r²SCAN's, whose self-interaction tends to spread a carrier. The trapped electron's energy is taken from its orbital, as calculated in the same structure without that carrier.", "At a charge of +1, it has 2 H at 1.32 to 1.34 Å, where O had 2 H at 0.98 Å, and lies 1.2 Å off the site, and one H atom has moved 1.1 Å away from the defect's site. At a charge of −1, it has 2 H at 1.59 to 1.77 Å, where O had 2 H at 0.98 Å (of which 2 H are now 2.66 to 2.79 Å away), and lies 1.0 Å off the site, and 2 H atoms have moved 1.2 to 1.4 Å off their sites.", "With self-interaction taken out, the study in r²SCAN traps an electron 2.38 eV from the conduction-band bottom, at a charge of 0. Methods can differ by half an eV or more on such a carrier, even on one structure.", "At a charge of −1 at least one starting structure didn't settle, or rearranged the whole cell, and is left out.", "HSE06 often makes so wide a gap too narrow, by a few tenths of an eV or, in the widest, by over 2 eV, so levels may lie further from one edge or both than is given, and one just inside the true gap may be missed.", "The remaining notes are on the crystal's structure and ground state.", "Its volume ends 6% smaller than in the measured structure from which it began. The calculation leaves out thermal and zero-point expansion."], "on_the_method": {"known_error": "Twenty donors' levels were 0.13 eV from measured ones on average, but the eight deeper than 0.1 eV were 0.3 off and the worst 1.2."}}, "run_times": {"this_property": ["Our DFT code, r²SCAN single point, 2 runs (54 atoms): 8 s (36 k-points) and 15 s (96 k-points) on 16 vCPUs (AMD EPYC).", "Our DFT code, r²SCAN single point with band energies, 3 runs (54 atoms): from 6 s (48 k-points, bands at 4 k-points) to 36 s (36 k-points, bands at 45 k-points) on 16 vCPUs, summing to 63 s.", "Our DFT code, HSE06 single point with band energies (54 atoms, 12 k-points, bands at 2 k-points): 1.9 min on 16 vCPUs (AMD EPYC).", "Our DFT code, r²SCAN DFPT Γ-point phonons, permittivity and Born charges with their ground state (54 atoms, 36 k-points, further k-points of its own for the field's response): 83 s on 16 vCPUs (AMD EPYC).", "pydefect, finite-size charge corrections, 24 runs: 2 to 6 s each on 4 vCPUs, summing to 70 s.", "Its runs, timed or not, include those on the perfect crystal, and the semilocal search for the defect's structures."]}}